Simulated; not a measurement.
{"formula": "SrAg5Ge2", "space_group": "Immm", "property": "relaxed structure and formation energy", "method": {"name": "r²SCAN", "program": "dft", "known_error": "On alloys and other crystals with few anions or none in our tests, it missed measured formation enthalpies by 0.05 eV per atom and volumes by 1.5% on average. Its competing phases and elements may have used any of our builds. Put on one zero, their energies agreed within 0.13 meV per atom in nine of ten, but about one magnetic run in fifty ended in another state."}, "notes": ["A learned potential took the relaxation's first steps, and DFT finished it. No distortion of lower symmetry was looked for, except any that an order of spins or orbitals brings, so the crystal may be unstable against one.", "The hull is built from a list of measured and predicted phases of these elements, in the same method. Most of those were relaxed by a learned potential and then loosely by DFT, which in a few left the potential's cell as it was.", "In our tests the cohesive energies of 22 transition metals missed by 0.4 eV per atom on average, and a compound carries its elements' errors in proportion.", "The states at the Fermi level are averaged over about 0.1 eV.", "A label such as Ag1 counts that element's sites, in the structure's order.", "The formation energy is relative to fcc Sr (ferromagnetic in r²SCAN, unlike the real metal; the moments lower that metal by about 8 meV per Sr atom), fcc Ag and diamond Ge.", "Our list of phases has no other structure of this formula, so none was compared."], "structure": {"cell": {"a": 4.381, "b": 7.613, "c": 9.877}, "sites": [["Sr", "2a", 0, 0, 0], ["Ag", "2d", 0.5, 0, 0.5], ["Ag", "8l", 0, 0.1827, 0.3499], ["Ge", "4j", 0.5, 0, 0.241]], "relaxed_in": "r²SCAN", "before_relaxation": {"source": "a calculated one from the Alexandria database", "space_group": "Immm", "cell": {"a": 4.395, "b": 7.67, "c": 10.04}, "sites": [["Sr", "2a", 0, 0, 0], ["Ag", "2d", 0.5, 0, 0.5], ["Ag", "8l", 0, 0.184, 0.351], ["Ge", "4j", 0.5, 0, 0.2421]]}}, "values": {"formation_energy_eV_per_atom": -0.132, "energy_above_hull_meV_per_atom": 94, "cohesive_energy_eV_per_atom": 3.12, "band_gap_eV": 0.0, "states_at_fermi_level_per_eV_per_atom": 0.31, "unenhanced_sommerfeld_coefficient_mJ_per_K2_per_mol_of_atoms": 0.73, "density_g_per_cm3": 7.78, "volume_Å3_per_atom": 20.59, "magnetic_order": "none", "dimensions_of_bonding": 3, "is_polar": false, "nearest_neighbours_Å": {"Ag–Ge": 2.56, "Sr–Ge": 3.24}, "neighbours": {"Sr": "4 Ge at 3.24 Å and 14 Ag (8 at 3.58, 4 at 3.73 and 2 at 3.81 Å)", "Ag1": "2 Ge at 2.56 Å (180° apart), 8 Ag at 2.99 Å and 2 Sr at 3.81 Å", "Ag2": "3 Ge (1 at 2.58 and 2 at 2.81 Å), 6 Ag at 2.78 to 3.12 Å and 3 Sr (2 at 3.58 and 1 at 3.73 Å)", "Ge": "7 Ag (1 at 2.56, 2 at 2.58 and 4 at 2.81 Å) and 2 Sr at 3.24 Å"}, "lowest_mixture_of_other_formulas": [{"formula": "SrAg2Ge2", "space_group": "I4/mmm", "share_of_atoms": 0.625, "formation_energy_eV_per_atom": -0.362, "structure_is_from": "the Materials Project"}, {"formula": "Ag", "share_of_atoms": 0.375}], "energy_above_that_mixture_meV_per_atom": 94}, "notes_on_the_results": {"notes": ["No lower state came from starting with parallel spins."]}, "run_times": {"relaxation_and_ground_state": ["The learned potential PET-MAD, first guess at the structure, which DFT may not use (8 atoms): 10 s on 4 vCPUs (AMD EPYC).", "r²SCAN single point, 5 runs (8 atoms): from 9 s (192 k-points, spin-polarised, light settings) to 23 s (540 k-points) on 4 vCPUs, summing to 81 s.", "r²SCAN relaxation, 2 runs (8 atoms): 9 s (288 k-points, 5 steps) and 12 s (540 k-points, 4 steps) on 16 vCPUs (AMD EPYC).", "r²SCAN single point with band energies (8 atoms, 288 k-points, bands at 228 k-points): 10 s on 16 vCPUs (AMD EPYC).", "Together these used 14 vCPU-minutes."]}}